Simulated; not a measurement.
{"formula": "Ag2SiS3", "space_group": "P2_1/c", "property": "infrared spectrum", "method": {"name": "r²SCAN, from the harmonic vibrations at Γ and the Born charges", "program": "dft", "known_error": "In our tests of r²SCAN on 200 measured infrared and Raman lines of 41 crystals, half of the frequencies were within 1.6% and nine in ten within 7%, soft ones worst, but no intensity was compared with a measurement."}, "notes": ["By symmetry, the optical modes are 18Ag + 18Bg, seen in Raman spectra alone; and 17Au + 16Bu, seen in infrared spectra alone.", "The lines are at their harmonic, transverse frequencies. Stability away from Γ wasn't calculated. Only some are described one by one, mostly the strongest. Intensities are areas, averaged over directions and for a mole of the formula as it's written. A relative one has the largest as 100. Brackets give the direction of the field that is absorbed. Only the main shares of the kinetic energy are given. A line with no motion named may still stretch bonds.", "The remaining notes are on the crystal's structure and ground state.", "r²SCAN puts Cu's and Ag's filled d levels too high, so such a compound's gap is typically 0.6 to 1.1 eV too narrow, and can close."], "caution": "The crystal's structure or ground state is in some doubt; see the notes after the results.", "structure": {"cell": {"a": 6.642, "b": 6.657, "c": 13.241, "beta": 118.19}, "sites": [["Ag", "4e", 0.0089, 0.1092, 0.3931], ["Ag", "4e", 0.2559, 0.5299, 0.7522], ["Si", "4e", 0.3447, 0.6547, 0.4995], ["S", "4e", 0.0589, 0.7499, 0.3485], ["S", "4e", 0.3478, 0.1705, 0.0199], ["S", "4e", 0.391, 0.7035, 0.1501]], "relaxed_in": "r²SCAN", "starting_structure": "a calculated one from the Materials Project"}, "values": {"infrared_active_lines": 33, "strongest_line_cm-1": 551, "its_intensity_km_per_mol": 613, "total_intensity_km_per_mol": 1775, "highest_polar_longitudinal_frequency_cm-1": 592, "lines": [{"frequency_cm-1": 27, "symmetry": "Au (∥ b)", "relative_intensity": 0, "raman_active": false, "kinetic_energy": "Ag 92%"}, {"frequency_cm-1": 89, "symmetry": "Bu (⊥ b)", "relative_intensity": 6, "raman_active": false, "kinetic_energy": "Ag 48%, S 39%"}, {"frequency_cm-1": 119, "symmetry": "Bu (⊥ b)", "relative_intensity": 5, "raman_active": false, "kinetic_energy": "Ag 49%, S 38%"}, {"frequency_cm-1": 245, "symmetry": "Au (∥ b)", "relative_intensity": 6, "raman_active": false, "kinetic_energy": "S 87%", "motion": "bends Si₂S₆ groups"}, {"frequency_cm-1": 485, "symmetry": "Au (∥ b)", "relative_intensity": 61, "raman_active": false, "kinetic_energy": "Si 59%, S 41%", "motion": "stretches Si–S"}, {"frequency_cm-1": 486, "symmetry": "Bu (⊥ b)", "relative_intensity": 59, "raman_active": false, "kinetic_energy": "Si 59%, S 41%", "motion": "stretches Si–S"}, {"frequency_cm-1": 518, "symmetry": "Bu (⊥ b)", "relative_intensity": 8, "raman_active": false, "kinetic_energy": "Si 61%, S 39%", "motion": "stretches Si–S"}, {"frequency_cm-1": 518, "symmetry": "Au (∥ b)", "relative_intensity": 5, "raman_active": false, "kinetic_energy": "Si 61%, S 39%", "motion": "stretches Si–S"}, {"frequency_cm-1": 551, "symmetry": "Bu (⊥ b)", "relative_intensity": 100, "raman_active": false, "kinetic_energy": "Si 64%, S 36%", "motion": "stretches Si–S antisymmetrically"}, {"frequency_cm-1": 592, "symmetry": "Au (∥ b)", "relative_intensity": 0, "raman_active": false, "kinetic_energy": "Si 62%, S 38%", "motion": "stretches Si–S antisymmetrically"}], "all_absorbing_lines_cm-1": [27, 35, 35, 39, 44, 61, 65, 74, 78, 89, 110, 119, 121, 138, 140, 152, 157, 185, 199, 245, 248, 259, 268, 268, 270, 377, 377, 485, 486, 518, 518, 551, 592], "their_relative_intensities": [0, 1, 0, 1, 0, 2, 0, 0, 0, 6, 1, 5, 2, 4, 2, 3, 0, 0, 2, 6, 3, 3, 0, 4, 4, 4, 4, 61, 59, 8, 5, 100, 0]}, "ground_state": {"method": "r²SCAN", "program": "dft", "energy_above_hull_meV_per_atom": 3, "magnetic_order": "none"}, "notes_on_the_results": {"notes": ["The Born charges, as means over directions and each element's atoms, are 1.13 for Ag, 2.64 for Si and −1.63 for S.", "The remaining notes are on the crystal's structure and ground state.", "Learned potentials relaxed some other structures of this formula and put them higher, and DFT didn't calculate them, so one may still be lower."]}, "run_times": {"this_property": ["r²SCAN DFPT Γ-point phonons, permittivity and Born charges with their ground state (24 atoms, 36 k-points, 256-point k-mesh for the field's response in a reduced basis): 20 min on 16 vCPUs (AMD EPYC)."]}}